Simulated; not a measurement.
{"formula": "ZnS", "space_group": "P3m1", "property": "band gap", "method": {"name": "HSE06, without phonons or spin–orbit coupling, but for the values that name the coupling", "program": "dft", "known_error": "In our tests on 150 semiconductors to which it gave 1 to 4 eV, HSE06 missed the measured gap by 0.3 eV on average, and was up to about 1 eV too narrow in ionic ones."}, "structure": {"cell": {"a": 3.81, "c": 56.043}, "sites": [["Zn", "1a", 0, 0, 0], ["Zn", "1a", 0, 0, 0.1112], ["Zn", "1a", 0, 0, 0.2778], ["Zn", "1a", 0, 0, 0.389], ["Zn", "1a", 0, 0, 0.5555], ["Zn", "1a", 0, 0, 0.7778], ["Zn", "1b", "1/3", "2/3", 0.0556], ["Zn", "1b", "1/3", "2/3", 0.2222], ["Zn", "1b", "1/3", "2/3", 0.4445], ["Zn", "1b", "1/3", "2/3", 0.611], ["Zn", "1b", "1/3", "2/3", 0.7223], ["Zn", "1b", "1/3", "2/3", 0.8889], ["Zn", "1c", "2/3", "1/3", 0.1667], ["Zn", "1c", "2/3", "1/3", 0.3334], ["Zn", "1c", "2/3", "1/3", 0.5], ["Zn", "1c", "2/3", "1/3", 0.6667], ["Zn", "1c", "2/3", "1/3", 0.8333], ["Zn", "1c", "2/3", "1/3", 0.9445], ["S", "1a", 0, 0, 0.0696], ["S", "1a", 0, 0, 0.2361], ["S", "1a", 0, 0, 0.3473], ["S", "1a", 0, 0, 0.5139], ["S", "1a", 0, 0, 0.7361], ["S", "1a", 0, 0, 0.9584], ["S", "1b", "1/3", "2/3", 0.0139], ["S", "1b", "1/3", "2/3", 0.1806], ["S", "1b", "1/3", "2/3", 0.4029], ["S", "1b", "1/3", "2/3", 0.5694], ["S", "1b", "1/3", "2/3", 0.6806], ["S", "1b", "1/3", "2/3", 0.8472], ["S", "1c", "2/3", "1/3", 0.1251], ["S", "1c", "2/3", "1/3", 0.2917], ["S", "1c", "2/3", "1/3", 0.4584], ["S", "1c", "2/3", "1/3", 0.6249], ["S", "1c", "2/3", "1/3", 0.7917], ["S", "1c", "2/3", "1/3", 0.9029]], "relaxed_in": "r²SCAN", "starting_structure": "a calculated one from the Materials Project"}, "values": {"band_gap_eV": 3.39, "gap_type": "direct", "valence_top_at": "Γ", "conduction_bottom_at": "Γ", "least_direct_gap_eV": 3.39, "band_gap_with_spin_orbit_eV": 3.37}, "measured": ["Measured on ZnS (zincblende, F-43m): band gap 3.66 eV (300 K, direct).", "Measured on ZnS (zinc blende, F-43m): band gap 3.68 eV (direct, bulk).", "Measured on ZnS (sphalerite, F-43m): band gap 3.6 eV (at Γ).", "Measured on ZnS (sphalerite, F-43m): band gap 3.8 eV (p-type).", "Measured on ZnS (phase not stated): band gap 3.68 eV (300 K)."], "ground_state": {"method": "r²SCAN", "program": "dft", "energy_above_hull_meV_per_atom": 0, "band_gap_eV": 2.72, "magnetic_order": "none"}, "notes_on_the_results": {"notes": ["The gap with spin–orbit coupling is HSE06's, less the 0.02 eV that the coupling takes from the gap in r²SCAN on this structure."]}, "run_times": {"this_property": ["HSE06 single point with band energies (36 atoms, 36 k-points, bands at 1 k-point): 66 s on 32 vCPUs (AMD EPYC).", "r²SCAN+SOC single point with band energies (36 atoms, 36 k-points, with a search for the band edges over many further k-points): 2.6 min on 16 vCPUs (AMD EPYC).", "Together these used 78 vCPU-minutes.", "Of these, the runs added for a study of the band edges with spin–orbit coupling (methods run: r²SCAN+SOC) used 42 vCPU-minutes.", "A calculation may also rest on runs that weren't added for it."]}}